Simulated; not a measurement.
{"formula": "KNaNbCl6", "space_group": "P-31c", "property": "refractive index and optical absorption", "method": {"name": "r²SCAN+rVV10 by independent particles, moved to HSE06's gap, without excitons, local fields, phonons or spin–orbit coupling", "program": "dft", "known_error": "We have no test on magnets, and in our tests on 54 other crystals with direct gaps over 1.2 eV, it missed the refractive index measured below the gap by 3% on average."}, "notes": ["The onsets share the error of HSE06's gap. In our one test on a magnet of a 4d or 5d metal HSE06's gap was about 2 eV wider than the measured one, and in 44 magnetic insulators of 3d metals it missed by 0.7 eV on average.", "The remaining notes are on the crystal's structure and ground state.", "Without a U, the gap in r²SCAN+rVV10 of a compound with moments on an open d shell can be several times too narrow.", "r²SCAN+rVV10 can choose the wrong magnetic order, or give one to a crystal that really has none."], "caution": "Some of these results are doubtful; see the notes after them.", "values": {"refractive_index_at_long_wavelengths": 1.77, "electronic_permittivity": 3.12, "refractive_index_at_589_nm": 1.7, "refractive_index_at_589_nm_by_polarisation": {"across c": 1.69, "along c": 1.72}, "birefringence_at_long_wavelengths": 0.032, "birefringence_at_589_nm": 0.097, "abbe_number": null, "onset_of_direct_absorption_at_1_per_μm_eV": 1.73, "onset_above_band_gap_eV": 0.15, "onset_of_direct_absorption_at_10_per_μm_eV": 4.58, "direct_absorption_at_589_nm_per_μm": 0, "efficiency_of_an_ideal_solar_cell_0.5_μm_thick_by_direct_absorption_percent": 8.5}, "structure": {"cell": {"a": 6.832, "c": 12.67}, "sites": [["K", "2b", 0, 0, 0], ["Na", "2c", "1/3", "2/3", 0.25], ["Nb", "2d", "2/3", "1/3", 0.25], ["Cl", "12i", 0.037, 0.3867, 0.6382]], "relaxed_in": "r²SCAN+rVV10", "starting_structure": "a calculated one from the Alexandria database"}, "ground_state": {"method": "r²SCAN+rVV10", "program": "dft", "energy_above_hull_meV_per_atom": 39, "magnetic_order": "ferromagnetic", "kind_of_order_is_decided_in_this_method": false}, "notes_on_the_results": {"notes": ["Every transition is moved up by 1.18 eV, which makes the least direct gap 1.61 eV, as in HSE06. The band gap in HSE06 is 1.58 eV, and without phonons nothing is absorbed between the two.", "The transition across r²SCAN+rVV10's least direct gap, at M, is forbidden or nearly so: its Kane energy 2|p|²/m is under 0.01 eV. The first transition at that point whose mean Kane energy is 1 eV or more lies 2.97 eV higher.", "The polarisations' onsets lie close together: their spread, from where one reaches 1 per μm to where all do, is 0.01 eV.", "Up to 9 eV, the mean ε₂, smoothed by 0.1 eV, has 5 peaks, of which the lowest in energy and the most prominent are 0.79 at 1.9 eV, 3.5 at 5.2 eV, 3.8 at 7.6 eV and 4.7 at 8.7 eV.", "The mean index rises by 0.1286 from 656 to 486 nm, for an Abbe number of 5.5, which doesn't count, since the crystal absorbs at or near those wavelengths.", "Sunlight (AM1.5G) offers 26.1 mA/cm² above the band gap of 1.58 eV, of which a film 500 nm thick on a mirror, with no reflection at its front, absorbs 7.4. With only the radiative loss of a perfect absorber with that gap, a film's efficiency would be 8.5%. That is as uncertain as the absorption near the edge.", "The shift exceeds the gap that it corrects, so the strength of the absorption near the edge is uncertain. Where that absorption is strong, the index is uncertain too, even at long wavelengths. In a magnet one shift for all transitions is crude, and those within an ion's own shell, which colour many such crystals, are missing. Its magnetic order, with its orbitals, has less symmetry than the given structure, and so adds to any difference between polarisations. Domains, or warmth, would average that part out.", "The order of its spins splits polarisations that the given structure makes alike, so the spread of the onsets is unsure, and the birefringence may owe something to that order.", "The remaining notes are on the crystal's structure and ground state.", "The magnetic order is undecided, since the lowest states are too close to rank with confidence.", "A distortion to a lower symmetry strains the crystal by up to 0.5% and shifts atoms by up to 0.03 Å, which is averaged out in the structure that is given."]}, "run_times": {"this_property": ["HSE06 single point with band energies (18 atoms, 18 k-points, bands at 4 k-points, spin-polarised): 33 s on 16 vCPUs (AMD EPYC).", "r²SCAN+rVV10 single point with independent-particle optics (18 atoms, 75 k-points, 175 bands, k·p interpolation between the k-points, spin-polarised): 2.0 min on 16 vCPUs (Intel Xeon).", "r²SCAN+rVV10 single point with independent-particle optics (18 atoms, 75 k-points, 1 k-point for the optics, 34 empty bands, spin-polarised): 71 s on 16 vCPUs (Intel Xeon).", "Together these used 60 vCPU-minutes."]}}